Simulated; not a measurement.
{"formula": "LaTc4Ge2", "space_group": "Cmmm", "property": "plasma frequency and Fermi velocity", "method": {"name": "r²SCAN", "program": "The DFT code and BoltzTraP2 26.3.1", "known_error": "In our tests on 28 metals, its plasma frequencies missed the measured ones by 13% in the median and were mostly too high, most of all in the magnets Fe and FeSn, at 1.7 and 2.6 times the measured."}, "notes": ["BoltzTraP2 interpolated the bands from 1938 irreducible k-points. The sums over the Fermi surface are at 300 K, without spin–orbit coupling. The plasma frequency is Drude's, unscreened. All electrons are taken to have one mean free path λ, which isn't calculated. Correlations that make electrons heavier are left out."], "structure": {"cell": {"a": 4.191, "b": 14.357, "c": 4.164}, "sites": [["La", "2a", 0, 0, 0], ["Tc", "4i", 0, 0.2995, 0], ["Tc", "4j", 0, 0.1989, 0.5], ["Ge", "4j", 0, 0.4086, 0.5]], "relaxed_in": "r²SCAN", "starting_structure": "a calculated one from the Open Quantum Materials Database"}, "values": {"plasma_frequency_eV": 2.84, "rms_fermi_velocity_1e5_m_per_s": 3.17, "resistivity_times_mean_free_path_1e-16_ohm_m2": 22.1, "lowest_plasma_frequency_eV": 1.31, "highest_plasma_frequency_eV": 3.45, "resistivity_times_mean_free_path_along_best_axis_1e-16_ohm_m2": 16.2, "resistivity_times_mean_free_path_along_worst_axis_1e-16_ohm_m2": 75.3}, "ground_state": {"method": "r²SCAN", "program": "dft", "energy_above_hull_meV_per_atom": 0, "magnetic_order": "none"}, "notes_on_the_results": {"notes": ["The plasma frequency is 3.45 eV along c, 3.26 along a and 1.31 along b, with a root mean square of 2.84. On their own k-mesh, these sums have 0.55 states per eV and atom at the Fermi level.", "The resistivity times λ is 16.2 × 10⁻¹⁶ Ω m² along c, 16.5 along a and 75.3 along b, with a harmonic mean of 22.1."]}, "run_times": {"this_property": ["r²SCAN single point with band energies (7 atoms, 336 k-points, bands at 116 k-points): 33 s on 4 vCPUs (Intel Xeon).", "r²SCAN single point with band energies, 7 runs (7 atoms, 336 k-points): from 12 s (bands at 290 k-points) to 20 s (bands at 969 k-points) on 16 vCPUs (Intel Xeon), summing to 1.8 min.", "BoltzTraP2, band interpolation and Boltzmann transport, 4 runs (7 atoms, 6 bands): from 2 s (116 irreducible k-points) to 16 s (1,938 irreducible k-points) on 4 vCPUs (AMD EPYC), summing to 25 s.", "Together these used 32 vCPU-minutes."]}}